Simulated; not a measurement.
{"formula": "Zr4AlC2", "space_group": "Cmcm", "property": "surface energy and work function", "of": {"face": "(0 0 1)", "termination": "half a plane of ZrAl, with Zr at 1.74 Å beneath it as cut"}, "method": {"name": "r²SCAN on a slab", "program": "dft", "known_error": "In our r²SCAN tests, work functions were 0.2 eV too low on average and up to 0.7 (37 faces of 16 crystals), and five elements' mean surface energies within 21% of measurement; compounds' are untested."}, "notes": ["The surface stress is rough: in our test on one face of a metal, it went from 0.8 to 1.9 N/m with the mesh and the thickness.", "The cut leaves half of one plane on each side, and a face that ends in a whole plane can have very different values.", "The cut breaks 30.7 Zr–Zr (3.20 to 3.57 Å), 20.4 Zr–Al (2.76 to 3.25 Å) and 5.1 Zr–C (2.37 Å) bonds per nm², for the two new faces together.", "The slab is bare and stoichiometric. A learned potential (PET-OMat) chose its cut and starting positions, from which r²SCAN relaxed it. A reconstruction may have been missed, and no other thickness was tried."], "caution": "Some of these results are doubtful; see the notes after them.", "structure": {"cell": {"a": 3.425, "b": 11.425, "c": 11.982}, "sites": [["Zr", "4a", 0, 0, 0], ["Zr", "4c", 0, 0.4199, 0.25], ["Zr", "8f", 0, 0.261, 0.6051], ["Al", "4c", 0, 0.1098, 0.25], ["C", "8f", 0, 0.3637, 0.0598]], "relaxed_in": "r²SCAN", "starting_structure": "a calculated one from the Alexandria database", "slab": {"atoms": 28, "thickness_A": 12.0, "surface_cell": {"a": 5.96, "b": 6.85, "gamma": 106.7}}}, "values": {"surface_energy_J_per_m2": 1.92, "work_function_eV": 3.57, "tensile_surface_stress_averaged_over_directions_N_per_m": 4.3, "outer_atoms_move_out_from_slab_middle_A": {"Al": -0.63, "Zr": -0.44}}, "ground_state": {"method": "r²SCAN", "program": "dft", "energy_above_hull_meV_per_atom": 62, "magnetic_order": "none"}, "notes_on_the_results": {"notes": ["Relaxing forms new Al–C bonds of 2.02 Å.", "It moves Al atoms by up to 2.4 Å, so the values are of a face that has rearranged, and may no longer end as it was cut.", "Another cut of this face gives 1.87 J/m², as the mean of its two sides."]}, "run_times": {"this_property": ["The learned potential PET-OMat, first guess at the structure, which DFT may not use (14 atoms): 10 s on 4 vCPUs (AMD EPYC).", "The learned potential PET-OMat, screening and relaxations of candidate slabs, 3 runs (at most 112 atoms): from 49 s (1 face) to 4.0 min (13 faces) on 16 vCPUs (Intel Xeon), summing to 5.7 min.", "r²SCAN relaxation in a fixed cell (14 atoms, 121 k-points, cell with vacuum, 6 steps): 75 s on 4 vCPUs (Intel Xeon 6975P-C).", "r²SCAN single point, 9 runs: from 16 s (14 atoms, 256 k-points, cell with vacuum) to 77 s (28 atoms, 80 k-points, cell with vacuum) on 16 vCPUs, summing to 6.5 min.", "r²SCAN single point (28 atoms, 80 k-points, cell with vacuum): 8.9 min on 4 vCPUs (AMD EPYC 7R43).", "r²SCAN relaxation in a fixed cell, 4 runs (cell with vacuum): from 52 s (28 atoms, 44 k-points, 6 steps) to 82 s (28 atoms, 33 k-points, 7 steps) on 16 vCPUs (AMD EPYC), summing to 4.1 min.", "Together these used 5.0 vCPU-hours.", "These runs were for 5 cuts of its faces together."]}}